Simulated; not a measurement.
{"formula": "CdZn4Se5", "space_group": "I-4m2", "property": "self-trapping of a carrier as a small polaron", "of": {"carrier": "hole"}, "method": {"name": "r²SCAN supercell at one k-point, searched from several distortions in PBEsol, with the carrier's self-interaction avoided by taking its energy from an orbital of the distorted, neutral cell and its forces from a run with a twentieth of it", "program": "VASP 6.6.1, with our DFT code for the permittivities", "known_error": "In 34 cases in oxides and halides, of which only three were free holes, it agreed with measurement on whether a carrier traps itself."}, "notes": ["A starting distortion around a single atom was calculated for Se, and for no other element.", "Only a few of the crystal's bonds and sites were distorted, so a trap elsewhere isn't ruled out.", "The remaining notes are on the crystal's structure and ground state.", "The gap in r²SCAN is typically 20 to 30% too narrow, by our tests."], "caution": "The crystal's structure or ground state is in some doubt; see the notes after the results.", "values": {"trapping_energy_eV": 0.0}, "structure": {"cell": {"a": 4.057, "c": 28.986}, "sites": [["Cd", "2a", 0, 0, 0], ["Zn", "4e", 0, 0, 0.2019], ["Zn", "4e", 0, 0, 0.3944], ["Se", "2c", 0, 0.5, 0.25], ["Se", "4f", 0, 0.5, 0.0578], ["Se", "4f", 0, 0.5, 0.6537]], "relaxed_in": "r²SCAN", "starting_structure": "a calculated one from the Materials Project"}, "ground_state": {"method": "r²SCAN", "program": "our DFT code", "energy_above_hull_meV_per_atom": 9, "magnetic_order": "none"}, "notes_on_the_results": {"notes": ["The supercell has 90 atoms, and its images lie 12.2 Å apart. In that cell, at one mean-value k-point, away from Γ, VASP relaxed five starting distortions with PBEsol, in which none bound the hole, and then the likeliest of them with r²SCAN. In r²SCAN, at that k-point, the undistorted cell's highest filled orbital is 80% on Se, 15% on Zn and 5% on Cd, counting only what lies within spheres about the atoms.", "No self-trapped hole was found. From the likeliest starting structure it spread too far to count as localised in both functionals, even when the forces that it exerts on the atoms were artificially increased. So the trapping energy is given as 0. A large polaron, wider than the cell, isn't ruled out.", "The remaining notes are on the crystal's structure and ground state.", "Learned potentials relaxed some other structures of this formula and put them higher, and DFT didn't calculate them, so one may still be lower."]}, "run_times": {"this_property": ["Our DFT code, r²SCAN single point (10 atoms, 49 k-points): 10 s on 4 vCPUs (AMD EPYC).", "Our DFT code, r²SCAN DFPT Γ-point phonons, permittivity and Born charges with their ground state (10 atoms, 81 k-points, 200-point k-mesh for the density and further k-points of its own for the field's response): 99 s on 16 vCPUs (AMD EPYC).", "pydefect, finite-size charge corrections, 3 runs: 3 s each on 4 vCPUs, summing to 9 s."]}}